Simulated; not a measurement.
{"formula": "Sc5HfPd6", "space_group": "Immm", "property": "electric field gradients and quadrupole couplings", "method": {"name": "r²SCAN", "program": "dft", "known_error": "In our tests on 74 crystals, 83 quadrupole couplings of various elements lay typically 10% from the measured ones, and within 25% four times in five, though small ones can be far off."}, "notes": ["Spin–orbit coupling is left out, which can move the gradients at and beside Hf. In our tests it moved some heavy elements' by next to nothing, and Bi's in Bi₂Se₃ by over half."], "caution": "Some of these results are doubtful; see the notes after them.", "structure": {"cell": {"a": 4.664, "b": 6.619, "c": 13.985}, "sites": [["Sc", "2a", 0, 0, 0], ["Sc", "4i", 0, 0, 0.3302], ["Sc", "4j", 0.5, 0, 0.1659], ["Hf", "2d", 0.5, 0, 0.5], ["Pd", "4h", 0, 0.2384, 0.5], ["Pd", "8l", 0, 0.255, 0.1625]], "relaxed_in": "r²SCAN", "starting_structure": "a calculated one from the Alexandria database"}, "values": {"sites": null}, "ground_state": {"method": "r²SCAN", "program": "dft", "energy_above_hull_meV_per_atom": 12, "magnetic_order": "none"}, "notes_on_the_results": {"notes": ["The gradients are for atoms at rest. Vzz is the tensor's principal value of largest size, in 10²¹ V/m², and η its asymmetry. C_Q is the size of eQVzz/h, for ⁴⁵Sc, which has spin 7/2 and Q = −220 mb (Stone, IAEA, INDC(NDS)-0833, 2021). A site's number counts its element's sites in the structure's order. None is given as a value, since a gradient at Sc didn't settle.", "At Sc1, Vzz = +0.74 along a and η = 0.59, so ⁴⁵Sc has C_Q = 3.94 MHz and its highest NQR line at 0.814 MHz. A coarser mesh of k-points changes it by 9%.", "At Sc2, Vzz = ±0.29 and η = 0.99, so ⁴⁵Sc has C_Q = 1.57 MHz and its highest NQR line at 0.300 MHz. A coarser mesh of k-points changes it by 21%.", "The gradient at Sc3 didn't settle, since its Vzz of about +0.08 changes by 0.06 on a coarser mesh of k-points.", "Vzz at other sites: Hf +0.32, Pd1 −0.18, Pd2 −0.40. Vzz at Hf and Pd is unsure, since it changes much with the k-points.", "At another element's site that isn't called unsure, a coarser mesh of k-points may change the gradient by up to a quarter, or by 0.04 × 10²¹ V/m² where it is small."]}, "run_times": {"this_property": ["r²SCAN single point with electric field gradients, 2 runs (12 atoms): 13 s (432 k-points) and 21 s (960 k-points) on 16 vCPUs (AMD EPYC)."]}}